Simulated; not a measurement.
{"formula": "Sr2GeAsP", "space_group": "P2_1/m", "property": "Bader charges", "method": {"name": "r²SCAN+rVV10, with Bader's analysis of the density", "program": "our DFT code", "known_error": "In our tests on over 100 crystals, our DFT code's and VASP's mean charges of an element differed by 0.01 e in the median, and by about 0.3 e at most, in perchlorates, where our DFT code's match a calculation with all the electrons."}, "notes": ["A Bader charge is not an oxidation state: in a salt it's usually smaller, and in an alloy it also counts how the atoms share the space.", "Our own script averages the atoms' charges, and gives any maximum of the density on a bond between two like atoms of a non-metal or metalloid to those atoms.", "Electrons between the atoms, as in an electride, count as an atom's unless the density has a maximum there."], "structure": {"cell": {"a": 7.305, "b": 4.426, "c": 8.343, "beta": 90.64}, "sites": [["Sr", "2e", 0.2414, 0.25, -0.0003], ["Sr", "2e", 0.2407, 0.25, 0.4968], ["Ge", "2e", 0.5732, 0.25, 0.7631], ["As", "2e", 0.9043, 0.25, 0.7489], ["P", "2e", 0.5635, 0.25, 0.2612]], "relaxed_in": "r²SCAN+rVV10", "starting_structure": "a calculated one from the Alexandria database"}, "values": {"mean_charges_e": {"Sr": 1.42, "Ge": -0.2, "As": -1.45, "P": -1.18}, "mean_basin_volumes_Å3": {"Sr": 20.1, "Ge": 22.6, "As": 40.3, "P": 31.7}}, "ground_state": {"method": "r²SCAN+rVV10", "program": "our DFT code", "energy_above_hull_meV_per_atom": 121, "magnetic_order": "none"}, "run_times": {"this_property": ["Our DFT code, r²SCAN+rVV10 single point with Bader charges (10 atoms, 320 k-points): 19 s on 16 vCPUs (Intel Xeon)."]}}